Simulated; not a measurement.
{"formula": "NiGeS3", "space_group": "Amm2", "property": "orbital make-up of the electronic states", "method": {"name": "r²SCAN+rVV10, with Löwdin's projections of the states", "program": "our DFT code", "known_error": "In our tests on 61 crystals, our DFT code and VASP agreed within 0.05 eV on a centre and 1 point on a share nine times in ten, but another choice of orbitals often changes a share by 10 to 60% of itself, and typically moves a centre by 0.1 eV, or by 0.3 for an early metal's d and 0.7 for a metal's p."}, "notes": ["Our DFT code projects the states on free atoms' orbitals, made orthogonal by Löwdin's method, and our own script averages over energy, so counts and shares are approximate.", "A shell's centre is the mean energy of the middle 80% of its filled states, over all its element's atoms, and its marks are the means around their 10% and 90% points. Its count includes its share of the bonds, so a formally empty shell has one too.", "Energies are from the valence-band top, and states are counted down to −12 eV, or −17 for Ge 4s, Ge 4p and S 3p. A shell may have gaps between its marks, so its centre is a mean and needn't be a level. Weight in a distant band can pull a mark far out, and the centre too.", "The shares of the highest filled and the lowest empty state are means over any states that are degenerate with them. Those within 0.3 eV can differ, since a flatter band nearby can outweigh that state.", "The rest of the states lies in shells that aren't named, such as most elements' outer s, or in no orbital, as between the atoms. Most metals' empty p shells aren't projected on, so their neighbours' counts and shares take in part of that weight."], "caution": "The crystal's structure or ground state is in some doubt; see the notes after the results.", "structure": {"cell": {"a": 3.332, "b": 6.245, "c": 11.984}, "sites": [["Ni", "2a", 0, 0, 0], ["Ge", "2b", 0.5, 0, 0.401], ["S", "2a", 0, 0, 0.2805], ["S", "4e", 0.5, 0.2244, 0.0234]], "relaxed_in": "r²SCAN+rVV10", "starting_structure": "a calculated one from the Alexandria database"}, "values": {"filled_shells": {"Ni 3d": {"electrons_per_atom": 8.7, "centre_eV": -1.27, "lower_mark_eV": -3.9, "upper_mark_eV": -0.3}, "Ge 4s": {"electrons_per_atom": 1.2, "centre_eV": -10.56, "lower_mark_eV": -15.3, "upper_mark_eV": -5.5}, "Ge 4p": {"electrons_per_atom": 2.2, "centre_eV": null, "lower_mark_eV": null, "upper_mark_eV": -2.7}, "S 3p": {"electrons_per_atom": 4.5, "centre_eV": -3.45, "lower_mark_eV": -6.6, "upper_mark_eV": -1.2}}, "shares_within_0.3_eV_of_the_valence_band_top_percent": {"Ni 3d": 73, "S 3p": 21, "Ge 4p": 1, "the rest": 5}, "shares_within_0.3_eV_of_the_conduction_band_bottom_percent": {"Ni 3d": 50, "S 3p": 33, "Ge 4p": 6, "Ge 4s": 1, "the rest": 10}, "shares_of_the_highest_filled_state_percent": {"Ni 3d": 58, "S 3p": 40, "Ge 4p": 1, "the rest": 1}, "shares_of_the_lowest_empty_state_percent": {"Ni 3d": 51, "S 3p": 31, "Ge 4p": 7, "the rest": 10}}, "ground_state": {"method": "r²SCAN+rVV10", "program": "our DFT code", "energy_above_hull_meV_per_atom": 124, "magnetic_order": "none"}, "notes_on_the_results": {"notes": ["Part of Ge 4p lies far down, among the s bands, which pull its lower mark down to −13.8 eV, and can pull its centre too, which comes out at −6.85 eV, so neither is given as a value.", "The remaining notes are on the crystal's structure and ground state.", "Another structure of this formula, one built by analogy with a form of PdGeS₃, in space group C2/m, lies 92 meV per atom below the crystal.", "At its size, the gap in r²SCAN+rVV10 is typically 20 to 40% too narrow, by our tests, and can be under half the real one."]}, "run_times": {"this_property": ["Our DFT code, r²SCAN+rVV10 single point with density of states (5 atoms, 324 k-points, 1,700-point k-mesh for the density of states): 17 s on 16 vCPUs (AMD EPYC)."]}}